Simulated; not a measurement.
{"formula": "ZnAl", "space_group": "Cm", "property": "electric field gradients and quadrupole couplings", "method": {"name": "r²SCAN", "program": "dft", "known_error": "In our tests on 74 crystals, 83 quadrupole couplings of various elements lay typically 10% from the measured ones, and within 25% four times in five, though small ones can be far off."}, "notes": ["The gradients are for atoms at rest. Vzz is the tensor's principal value of largest size. A coupling is the size of eQVzz/h, for the isotope's tabulated quadrupole moment Q (Stone, IAEA, INDC(NDS)-0833, 2021). A site's number counts its element's sites in the structure's order."], "caution": "Some of these results are doubtful; see the notes after them.", "values": {"sites": {"Zn1": {"Vzz_1e21_V_per_m2": -1.3, "asymmetry": 0.02, "isotope": "67Zn", "quadrupole_coupling_size_MHz": 3.83, "highest_NQR_line_MHz": 1.15}, "Zn2": {"Vzz_1e21_V_per_m2": -1.06, "asymmetry": 0.36, "isotope": "67Zn", "quadrupole_coupling_size_MHz": 3.12, "highest_NQR_line_MHz": 0.913}, "Zn3": {"Vzz_1e21_V_per_m2": 1.08, "asymmetry": 0.91, "isotope": "67Zn", "quadrupole_coupling_size_MHz": 3.19, "highest_NQR_line_MHz": 0.857}, "Al1": {"Vzz_1e21_V_per_m2": 0.3, "asymmetry": 0.75, "Vzz_axis": "at 79° to its shortest bond (to Zn)", "isotope": "27Al", "quadrupole_coupling_size_MHz": 1.06, "highest_NQR_line_MHz": 0.293}, "Al2": {"Vzz_1e21_V_per_m2": 0.41, "asymmetry": 0.69, "Vzz_axis": "at 44° to its shortest bond (to Zn)", "isotope": "27Al", "quadrupole_coupling_size_MHz": 1.46, "highest_NQR_line_MHz": 0.407}, "Al3": {"Vzz_1e21_V_per_m2": 0.64, "asymmetry": 0.64, "Vzz_axis": "at 61° to its shortest bond (to Zn)", "isotope": "27Al", "quadrupole_coupling_size_MHz": 2.26, "highest_NQR_line_MHz": 0.635}}}, "structure": {"cell": {"a": 12.029, "b": 2.813, "c": 5.544, "beta": 102.3}, "sites": [["Zn", "2a", 0, 0, 0], ["Zn", "2a", -0.0007, 0, 0.5047], ["Zn", "2a", 0.3354, 0, 0.6702], ["Al", "2a", 0.3379, 0, 0.171], ["Al", "2a", 0.666, 0, 0.8353], ["Al", "2a", 0.6653, 0, 0.3348]], "relaxed_in": "r²SCAN", "starting_structure": "a calculated one from the Alexandria database"}, "ground_state": {"method": "r²SCAN", "program": "dft", "energy_above_hull_meV_per_atom": 37, "magnetic_order": "none"}, "notes_on_the_results": {"notes": ["At Al1, a coarser mesh of k-points changes the gradient by 6%.", "At Al2, a coarser mesh of k-points changes the gradient by 7%.", "By Löwdin's projections, Al1's p orbital along the axis of Vzz holds 0.96 electrons, and the two across it 0.85 each on average; Al2's p orbital along the axis of Vzz holds 0.97 electrons, and the two across it 0.81 each on average; Al3's p orbital along the axis of Vzz holds 0.95 electrons, and the two across it 0.80 each on average. These counts move charge from anions to cations, so they compare only between sites with like neighbours, and to about 0.03 electron. In our tests an imbalance of under 0.2 electron followed the gradient poorly.", "At Zn1, Zn2 and Zn3, a coarser mesh of k-points may change the gradient by up to a quarter, or by 0.04 × 10²¹ V/m² where it is small.", "Where the asymmetry is near 1, Vzz's sign and axis say little.", "The remaining notes are on the crystal's structure and ground state.", "Another structure of this formula, one from Alexandria in space group R-3m, lies 13 meV per atom below the crystal."]}, "run_times": {"this_property": ["r²SCAN single point with electric field gradients, 2 runs (6 atoms): 20 s (2,304 k-points) and 32 s (4,500 k-points) on 16 vCPUs (Intel Xeon).", "r²SCAN single point (6 atoms, 972 k-points): 51 s on 4 vCPUs (Intel Xeon).", "Together these used 17 vCPU-minutes."]}}